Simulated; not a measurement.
{"formula": "Li2O2", "space_group": "Immm", "property": "Bader charges", "method": {"name": "r²SCAN, with Bader's analysis of the density", "program": "our DFT code", "known_error": "In our tests on over 100 crystals, our DFT code's and VASP's mean charges of an element differed by 0.01 e in the median, and by about 0.3 e at most, in perchlorates, where our DFT code's match a calculation with all the electrons."}, "notes": ["A Bader charge is not an oxidation state: in a salt it's usually smaller, and in an alloy it also counts how the atoms share the space.", "Our own script averages the atoms' charges, and gives any maximum of the density on a bond between two like atoms of a non-metal or metalloid to those atoms.", "The remaining notes are on the crystal's structure and ground state.", "The gap in r²SCAN is typically 20 to 30% too narrow, by our tests."], "caution": "The crystal's structure or ground state is in some doubt; see the notes after the results.", "values": {"mean_charges_e": {"Li": 0.9, "O": -0.9}, "mean_basin_volumes_Å3": {"Li": 2.9, "O": 14.0}}, "structure": {"cell": {"a": 3.053, "b": 4.148, "c": 5.325}, "sites": [["Li", "4i", 0, 0, 0.2821], ["O", "4g", 0, 0.3184, 0]], "relaxed_in": "r²SCAN", "starting_structure": "a guess, made by putting other elements into another crystal's structure, and relaxing or resizing it with learned potentials"}, "ground_state": {"method": "r²SCAN", "program": "our DFT code", "energy_above_hull_meV_per_atom": 51, "magnetic_order": "none"}, "notes_on_the_results": {"notes": ["The remaining notes are on the crystal's structure and ground state.", "The crystal lies 51 meV per atom above another structure of this formula, one from the Materials Project in space group P6_3/mmc."]}, "run_times": {"this_property": ["Our DFT code, r²SCAN single point with Bader charges (4 atoms, 1,152 k-points): 4 s on 4 vCPUs (AMD EPYC)."]}}